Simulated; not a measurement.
{"formula": "Ca6PbO8", "space_group": "Fm-3m", "property": "Bader charges", "method": {"name": "r²SCAN, with Bader's analysis of the density", "program": "our DFT code", "known_error": "In our tests on over 100 crystals, our DFT code's and VASP's mean charges of an element differed by 0.01 e in the median, and by about 0.3 e at most, in perchlorates, where our DFT code's match a calculation with all the electrons."}, "notes": ["Sites are numbered by element in the order of the structure's list, and are given only where an element's atoms differ by 0.05 e or more.", "A Bader charge is not an oxidation state: in a salt it's usually smaller, and in an alloy it also counts how the atoms share the space.", "Our own script averages the atoms' charges, and gives any maximum of the density on a bond between two like atoms of a non-metal or metalloid to those atoms.", "The values leave out spin–orbit coupling.", "The remaining notes are on the crystal's structure and ground state.", "The gap in r²SCAN is typically 20 to 30% too narrow, by our tests."], "structure": {"cell": {"a": 9.59}, "sites": [["Ca", "24d", 0, 0.25, 0.25], ["Pb", "4a", 0, 0, 0], ["O", "8c", 0.25, 0.25, 0.25], ["O", "24e", 0.2293, 0, 0]], "relaxed_in": "r²SCAN", "starting_structure": "a calculated one from the Alexandria database"}, "values": {"mean_charges_e": {"Ca": 1.55, "Pb": 1.97, "O": -1.41}, "charges_of_unlike_sites_e": {"O1": -1.52, "O2": -1.38}, "mean_basin_volumes_Å3": {"Ca": 11.9, "Pb": 13.8, "O": 16.8}}, "ground_state": {"method": "r²SCAN", "program": "our DFT code", "energy_above_hull_meV_per_atom": 25, "magnetic_order": "none"}, "run_times": {"this_property": ["Our DFT code, r²SCAN single point with Bader charges (15 atoms, 6×6×6 k-mesh): 10 s on 4 vCPUs (Intel Xeon)."]}}